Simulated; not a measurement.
{"subject": "Diffusion of Ti in place of Al, with one Al vacancy, along the coincidence interface of IrAl(110) with O-terminated α-quartz SiO2(0001)", "series": ["Vacancies, alone or with a guest, diffusing along the coincidence interface of IrAl(110) with O-terminated α-quartz SiO2(0001), in which the moving element changes", "Diffusion of Ti in place of Al, with one Al vacancy, along interfaces of IrAl (CsCl type), in which the liner or cap changes"], "method": "Plane-wave PAW r²SCAN, at a cutoff of 570 eV, with no spin–orbit coupling, zero-point energy, tunnelling or entropy. The periodic cell has 228 sites and one defect, 8.5 Å from its images. Its size is fixed, as are the atoms at its second interface, 12.9 Å away through the IrAl and 11.5 Å on the other side. The perfect crystal's cell has 128 sites, and meshes that are about as dense. A learned potential proposed the defect's forms and the hops between them, some of several atoms at once, from 4.5 Å into the IrAl, where heights are negative, to 1.0 Å beyond the interface. The guest wasn't tried on the sites of the SiO2 or inside that, where it may lie lower. An optimiser of ours then relaxed on r²SCAN's forces the forms that might be lowest, and the forms and saddles of the lowest routes, aiming at 0.03 eV/Å, on 3 k-points and with a Gaussian smearing of 0.25 eV. Those runs had no spin. It passed by those of the host's hops that the potential, corrected by the case's DFT results, put about 0.3 eV or more under their route's top. For some lesser hop it found only a path that stays under the route's top, and no saddle. Hops in which atoms pass from site to site in a ring round the cell, or that take an antisite about half its width from the rest of the defect, were left out. Each relaxed hop was traced from end to end, in steps that move no atom by more than about 1 Å, so a short one may have no points but its ends and its top. No frequencies were calculated. Each energy is a single point on 19 k-points, with a search for lower electronic states, extrapolated from a smearing of 0.15 eV. There the program solves a few k-points and interpolates to the rest, and the search's trials take a coarser mesh. The other methods are such single points on r²SCAN's deciding structures, on 19 k-points, scaled to their own volume of IrAl: PBEsol (510 eV, lengths × 0.9984) and RPBE (510 eV, lengths × 1.0128). Lengths, charges and moments are r²SCAN's. A route is a chain of hops that carries Ti on without end, at least partly along the named direction, and its migration barrier is its highest point over that defect's lowest form. A guest and its vacancy or extra atom travel together, within about half the cell's width, so routes on which they part are left out. Of the host's atoms only Al was sent from site to site, so forms and routes with antisites weren't sought, though any that turned up count. They could raise or lower the barrier. Each migration barrier counts from the lowest state in its own cell, so where the interface binds the mover it can have a higher one than the crystal and still carry more.", "known_errors": "In random cases without a gap, a second search, twice as hard and on another potential, changed the easiest direction's value by 0.03 eV on average (2% of the mean value), and by over 0.1 eV in 4 of 32, and the other direction's by 0.02 eV on average (1% of the mean value), and by over 0.1 eV in 3 of 32. In tests, mostly of metals' grain boundaries, a new search in a cell of about twice the area changed the easiest direction's value by 0.15 eV on average (8% of the mean value), and by over 0.1 eV in 7 of 12, and the other direction's by 0.13 eV on average (6% of the mean value), and by over 0.1 eV in 3 of 11. One ordered boundary or interface at 0 K isn't a real one, which is more disordered and has many routes. Perfect IrAl is barely stable against vacancies, and in r²SCAN slightly unstable. ", "lab_check": "This sort missed its lab check, of activation energies along wires' interfaces. Differences between liners or caps were off by 0.39 eV, or 128% of their measured size. Real liners and caps are often amorphous, and ours are crystals.", "clean_interface": {"method": "r²SCAN", "surface_cells_of_wire_and_partner": [10, 6], "angle_between_their_shortest_lattice_vectors_deg": 0.0, "wire_strain_percent": 0, "partner_principal_strains_percent": [1.4, -0.6], "wire_thickness_A": 12.9, "partner_thickness_A": 11.5, "wire_atoms_in_a_full_layer": 20, "wire_atoms_added_at_the_interface": 6, "wires_outer_layers": [{"atoms": 6, "spacing_from_the_partners_first_layer_A": 0.51}, {"atoms": 20, "spacing_from_the_partners_first_layer_A": 2.4}], "pairs_across_the_interface": {"Al-O": {"shortest_A": 1.7, "within_2.24_A": {"pairs_per_nm2": 14.2, "mean_A": 1.84}}, "Al-Si": {"shortest_A": 3.0}, "Ir-O": {"shortest_A": 3.05}, "Ir-Si": {"shortest_A": 4.02}}, "work_of_parting_one_layer_within_the_wire_J_m2": 3.75, "partner": "Every layer of it has distorted, by 0.19 to 1.0 Å.", "found_by": "learned potentials' searches over translations and the number of the wire's formula units, with the lowest forms relaxed in r²SCAN. The orientation and termination were chosen, and the interface was kept sharp.", "antisites": "The clean interface already has Ir on sites of the crystal's Al (1.3 to 1.4 Å from the plane). Sites here are named by their atoms in the clean cell. So a guest or vacancy in such an atom's place is really on the other sublattice, and its binding includes that antisite's removal, while the other element in its place restores the crystal's order."}, "in_the_perfect_crystal": [{"defect": "Ti in place of Al, with one Al vacancy", "searched": {"PET-MAD": {"starts": 20, "forms": 5, "paths": 4}, "r²SCAN": {"forms": 5, "paths": 1}}, "forms": [{"form": "A", "Ti": {"neighbours_A": {"Ir": [2.58, 2.6, 2.6, 2.6, 2.62, 2.62, 2.62, 2.64], "Al": [2.98, 2.98, 2.99, 3.03, 3.03, 3.03]}, "next_atom_beyond_those_A": 4.21, "Voronoi_volume_A3": 13.6, "from_the_nearest_Al_site_A": 0.04, "Bader_charge_e": 1.62}, "emptiest_Al_site_before_it_was_emptied": {"neighbours_A": {"Ir": [2.59, 2.59, 2.59, 2.59, 2.59, 2.59, 2.59, 2.59], "Al": [2.99, 2.99, 2.99, 2.99, 2.99, 2.99]}, "next_atom_beyond_those_A": 4.23, "Voronoi_volume_A3": 13.4}, "nearest_atom_to_that_site_now_A": 2.57, "Ti_to_that_A": 5.14, "over_the_lowest_form_eV": {"r²SCAN": 0.0}}, {"form": "B", "Ti": {"neighbours_A": {"Ir": [2.58, 2.58, 2.61, 2.61, 2.61, 2.61, 2.63, 2.63], "Al": [2.98, 2.99, 2.99, 2.99, 3.02, 3.02]}, "next_atom_beyond_those_A": 4.22, "Voronoi_volume_A3": 13.6, "from_the_nearest_Al_site_A": 0.03, "Bader_charge_e": 1.61}, "emptiest_Al_site_before_it_was_emptied": {"neighbours_A": {"Ir": [2.59, 2.59, 2.59, 2.59, 2.59, 2.59, 2.59, 2.59], "Al": [2.99, 2.99, 2.99, 2.99, 2.99, 2.99]}, "next_atom_beyond_those_A": 4.23, "Voronoi_volume_A3": 13.4}, "nearest_atom_to_that_site_now_A": 2.6, "Ti_to_that_A": 4.21, "over_the_lowest_form_eV": {"r²SCAN": 0.03}}, {"form": "C", "Ti": {"neighbours_A": {"Ir": [2.57, 2.57, 2.57, 2.57, 2.64, 2.64, 2.64, 2.65], "Al": [2.99, 2.99, 2.99, 2.99, 3.07]}, "next_atom_beyond_those_A": 4.15, "Voronoi_volume_A3": 13.9, "from_the_nearest_Al_site_A": 0.07, "Bader_charge_e": 1.6}, "emptiest_Al_site_before_it_was_emptied": {"neighbours_A": {"Ir": [2.59, 2.59, 2.59, 2.59, 2.59, 2.59, 2.59, 2.59], "Al": [2.99, 2.99, 2.99, 2.99, 2.99, 2.99]}, "next_atom_beyond_those_A": 4.23, "Voronoi_volume_A3": 13.4}, "nearest_atom_to_that_site_now_A": 2.59, "Ti_to_that_A": 2.93, "over_the_lowest_form_eV": {"r²SCAN": 0.05}}], "main_hops": [{"hop": 1, "between_forms": ["C", "C"], "atoms_that_move_A": [["Ti", 2.86]], "Ti_at_the_top": {"neighbours_A": {"Ir": [2.36, 2.36, 2.36, 2.36]}, "next_atom_beyond_those_A": 3.3, "Voronoi_volume_A3": 17.8, "Bader_charge_e": 1.53}, "top_over_its_two_ends_eV": {"r²SCAN": [3.62, 3.62]}, "top_over_the_lowest_form_eV": {"r²SCAN": 3.67}}], "lowest_route_in_any_direction": {"hops_in_a_repeat": 5, "repeat_A": 2.99, "highest_hop": 1, "migration_barrier_eV": {"r²SCAN": 3.67, "PBEsol": 3.59, "RPBE": 3.29}}}], "at_the_interface": [{"defect": "Ti in place of Al, with one Al vacancy", "searched": {"PET-MAD": {"starts": 292, "forms": 319, "paths": 484}, "r²SCAN": {"forms": 52, "paths": 29, "further_tops_looked_at": 5}}, "forms": [{"form": "A", "Ti": {"height_A": 0.62, "neighbours_A": {"O": [1.81, 2.06, 2.16]}, "next_atom_beyond_those_A": 2.54, "Voronoi_volume_A3": 12.8, "from_the_nearest_Al_site_A": 0.08, "Bader_charge_e": 1.97}, "emptiest_Al_site_before_it_was_emptied": {"height_A": -3.76, "neighbours_A": {"Ir": [2.5, 2.56, 2.56, 2.57, 2.58, 2.59, 2.6, 2.6]}, "next_atom_beyond_those_A": 2.93, "Voronoi_volume_A3": 13.3}, "nearest_atom_to_that_site_now_A": 2.3, "Ti_to_that_A": 8.19, "over_the_lowest_form_eV": {"r²SCAN": 0.0}}, {"form": "B", "Ti": {"height_A": 0.28, "neighbours_A": {"O": [1.83, 2.04]}, "next_atom_beyond_those_A": 2.49, "Voronoi_volume_A3": 14.7, "from_the_nearest_Al_site_A": 0.2, "Bader_charge_e": 1.85, "moment_muB": 0.0}, "emptiest_Al_site_before_it_was_emptied": {"height_A": -3.73, "neighbours_A": {"Ir": [2.52, 2.54, 2.58, 2.58, 2.59, 2.6, 2.6, 2.61]}, "next_atom_beyond_those_A": 2.93, "Voronoi_volume_A3": 13.4}, "nearest_atom_to_that_site_now_A": 2.34, "Ti_to_that_A": 4.82, "over_the_lowest_form_eV": {"r²SCAN": 0.79}}, {"form": "C", "Ti": {"height_A": -1.16, "neighbours_A": {"O": [2.03]}, "next_atom_beyond_those_A": 2.6, "Voronoi_volume_A3": 15.6, "from_the_nearest_Al_site_A": 0.13, "Bader_charge_e": 1.72, "moment_muB": 0.01}, "emptiest_Al_site_before_it_was_emptied": {"height_A": -1.56, "neighbours_A": {"Ir": [2.51, 2.57, 2.59, 2.59, 2.64, 2.67], "Al": [2.92, 3.02, 3.04, 3.05, 3.1]}, "next_atom_beyond_those_A": 3.6, "Voronoi_volume_A3": 17.4}, "nearest_atom_to_that_site_now_A": 2.44, "Ti_to_that_A": 4.13, "over_the_lowest_form_eV": {"r²SCAN": 0.87}}, {"form": "D", "Ti": {"height_A": -0.95, "neighbours_A": {"O": [1.84]}, "next_atom_beyond_those_A": 2.59, "Voronoi_volume_A3": 15.8, "from_the_nearest_Al_site_A": 0.65, "Bader_charge_e": 1.75, "moment_muB": -0.01}, "emptiest_Al_site_before_it_was_emptied": {"height_A": 0.34, "neighbours_A": {"O": [1.7, 1.81]}, "next_atom_beyond_those_A": 2.48, "Voronoi_volume_A3": 14.2}, "nearest_atom_to_that_site_now_A": 1.72, "Ti_to_that_A": 2.41, "host_atoms_well_off_their_sites": 1, "over_the_lowest_form_eV": {"r²SCAN": 1.18}}, {"form": "E", "Ti": {"height_A": -1.59, "neighbours_A": {"Ir": [2.54, 2.57, 2.6, 2.65, 2.65, 2.72], "Al": [2.96, 3.04, 3.07, 3.08, 3.13]}, "next_atom_beyond_those_A": 3.67, "Voronoi_volume_A3": 18.3, "from_the_nearest_Al_site_A": 0.14, "Bader_charge_e": 1.57, "moment_muB": -0.02}, "emptiest_Al_site_before_it_was_emptied": {"height_A": -3.67, "neighbours_A": {"Ir": [2.48, 2.55, 2.56, 2.58, 2.6, 2.61, 2.62, 2.65]}, "next_atom_beyond_those_A": 2.97, "Voronoi_volume_A3": 13.5}, "nearest_atom_to_that_site_now_A": 2.18, "Ti_to_that_A": 4.13, "over_the_lowest_form_eV": {"r²SCAN": 1.43}}, {"form": "F", "Ti": {"height_A": 0.33, "neighbours_A": {"O": [1.83, 2.03], "Ir": [2.4, 2.47]}, "next_atom_beyond_those_A": 3.1, "Voronoi_volume_A3": 16.7, "from_the_nearest_Al_site_A": 1.74, "Bader_charge_e": 1.84, "moment_muB": -0.0}, "emptiest_Al_site_before_it_was_emptied": {"height_A": -1.05, "neighbours_A": {"O": [1.96]}, "next_atom_beyond_those_A": 2.54, "Voronoi_volume_A3": 16.0}, "nearest_atom_to_that_site_now_A": 2.1, "Ti_to_that_A": 2.13, "over_the_lowest_form_eV": {"r²SCAN": 1.45}}, {"form": "G", "Ti": {"height_A": -0.95, "neighbours_A": {"O": [2.07], "Ir": [2.47, 2.47]}, "next_atom_beyond_those_A": 2.81, "Voronoi_volume_A3": 19.4, "from_the_nearest_Al_site_A": 0.95, "Bader_charge_e": 1.66, "moment_muB": 0.0}, "emptiest_Al_site_before_it_was_emptied": {"height_A": -0.87, "neighbours_A": {"O": [1.89]}, "next_atom_beyond_those_A": 2.53, "Voronoi_volume_A3": 16.0}, "nearest_atom_to_that_site_now_A": 1.96, "Ti_to_that_A": 2.13, "host_atoms_well_off_their_sites": 1, "over_the_lowest_form_eV": {"r²SCAN": 2.18}}, {"form": "H", "Ti": {"height_A": -1.53, "neighbours_A": {"Ir": [2.51, 2.59, 2.59, 2.61, 2.69, 2.74], "Al": [3.01, 3.02, 3.1, 3.16]}, "next_atom_beyond_those_A": 3.52, "Voronoi_volume_A3": 18.4, "from_the_nearest_Al_site_A": 0.12, "Bader_charge_e": 1.57, "moment_muB": 0.01}, "emptiest_Al_site_before_it_was_emptied": {"height_A": -1.03, "neighbours_A": {"O": [1.91]}, "next_atom_beyond_those_A": 2.58, "Voronoi_volume_A3": 15.5}, "nearest_atom_to_that_site_now_A": 2.15, "Ti_to_that_A": 3.01, "over_the_lowest_form_eV": {"r²SCAN": 2.63}}, {"form": "I", "Ti": {"height_A": 0.31, "neighbours_A": {"O": [2.14, 2.16]}, "next_atom_beyond_those_A": 2.44, "Voronoi_volume_A3": 15.7, "from_the_nearest_Al_site_A": 2.35, "Bader_charge_e": 1.73, "moment_muB": 0.02}, "emptiest_Al_site_before_it_was_emptied": {"height_A": -1.05, "neighbours_A": {"O": [1.93]}, "next_atom_beyond_those_A": 2.55, "Voronoi_volume_A3": 15.6}, "nearest_atom_to_that_site_now_A": 2.49, "Ti_to_that_A": 2.98, "host_atoms_well_off_their_sites": 1, "over_the_lowest_form_eV": {"r²SCAN": 3.36}}], "main_hops": [{"hop": 1, "between_forms": ["F", "B"], "atoms_that_move_A": [["Al", 3.21], ["Ti", 1.61]], "Ti_at_the_top": {"height_A": 0.38, "neighbours_A": {"O": [1.82, 2.06], "Ir": [2.38, 2.51]}, "next_atom_beyond_those_A": 3.08, "Voronoi_volume_A3": 16.4, "Bader_charge_e": 1.83}, "top_over_its_two_ends_eV": {"r²SCAN": [1.52, 2.19]}, "top_over_the_lowest_form_eV": {"r²SCAN": 2.98}}, {"hop": 2, "between_forms": ["D", "G"], "atoms_that_move_A": [["Al", 3.68], ["O", 1.52], ["O", 0.84]], "Al_at_the_top": {"height_A": 0.5, "neighbours_A": {"O": [1.74]}, "next_atom_beyond_those_A": 2.29, "Voronoi_volume_A3": 15.3, "Bader_charge_e": 2.22, "moment_muB": 0.0}, "top_over_its_two_ends_eV": {"r²SCAN": [2.43, 1.43]}, "top_over_the_lowest_form_eV": {"r²SCAN": 3.61}}, {"hop": 3, "between_forms": ["one that isn't listed", "one that isn't listed"], "atoms_that_move_A": [["Al", 3.32]], "Al_at_the_top": {"height_A": -2.46, "neighbours_A": {"Ir": [2.39, 2.39, 2.4, 2.48]}, "next_atom_beyond_those_A": 3.01, "Voronoi_volume_A3": 18.3, "Bader_charge_e": 2.13}, "top_over_the_lowest_form_eV": {"r²SCAN": 3.67}}, {"hop": 4, "between_forms": ["one that isn't listed", "E"], "atoms_that_move_A": [["Al", 2.93], ["Al", 2.88]], "Al_at_the_top": {"height_A": -4.7, "neighbours_A": {"Ir": [2.3, 2.3, 2.32, 2.35]}, "next_atom_beyond_those_A": 3.21, "Voronoi_volume_A3": 17.1, "Bader_charge_e": 2.17, "moment_muB": 0.0}, "top_over_the_lowest_form_eV": {"r²SCAN": 3.73}}, {"hop": 5, "between_forms": ["I", "C"], "atoms_that_move_A": [["Ti", 3.06], ["O", 0.92]], "Ti_at_the_top": {"height_A": 0.29, "neighbours_A": {"O": [2.18, 2.5], "Ir": [2.36, 2.41]}, "next_atom_beyond_those_A": 2.82, "Voronoi_volume_A3": 17.3, "Bader_charge_e": 1.65, "moment_muB": 0.05}, "top_over_its_two_ends_eV": {"r²SCAN": [0.38, 2.87]}, "top_over_the_lowest_form_eV": {"r²SCAN": 3.74}}, {"hop": 6, "between_forms": ["E", "H"], "atoms_that_move_A": [["Al", 3.34]], "Al_at_the_top": {"height_A": -2.37, "neighbours_A": {"Ir": [2.41, 2.43, 2.45, 2.46]}, "next_atom_beyond_those_A": 2.88, "Voronoi_volume_A3": 18.4, "Bader_charge_e": 2.11, "moment_muB": 0.0}, "top_over_its_two_ends_eV": {"r²SCAN": [2.33, 1.13]}, "top_over_the_lowest_form_eV": {"r²SCAN": 3.76}}], "lowest_route_along_[001]": {"hops_in_a_repeat": 48, "repeat_A": {"[001]": 14.97, "[1-10]": 8.47}, "highest_hop": 6, "migration_barrier_eV": {"r²SCAN": 3.76, "PBEsol": 3.87, "RPBE": 3.53}}, "lowest_route_along_[1-10]": {"hops_in_a_repeat": 22, "repeat_A": {"[001]": 0.0, "[1-10]": 8.47}, "highest_hop": 2, "migration_barrier_eV": {"r²SCAN": 3.61, "PBEsol": 3.5, "RPBE": 3.33}}}], "result": {"in the perfect crystal": {"migration_barrier_eV": {"r²SCAN": 3.67, "PBEsol": 3.59, "RPBE": 3.29}}, "along [001]": {"migration_barrier_eV": {"r²SCAN": 3.76, "PBEsol": 3.87, "RPBE": 3.53}}, "along [1-10]": {"migration_barrier_eV": {"r²SCAN": 3.61, "PBEsol": 3.5, "RPBE": 3.33}}, "easiest_top_over_the_lowest_state_in_the_perfect_crystal_eV": {"r²SCAN": 4.22, "PBEsol": 4.03, "RPBE": 3.78}, "easiest_direction_less_the_perfect_crystal_eV": {"r²SCAN": -0.06, "PBEsol": -0.09, "RPBE": 0.04}, "with_the_segregation_energy_counted": {"about": "That difference plus the segregation energy is the change in the activation energy of the flux that this defect carries, while it's dilute and in equilibrium with the perfect crystal. A strongly bound one soon fills its sites, and then gains less. Another defect may carry more.", "easiest_direction_less_the_perfect_crystal_eV": {"r²SCAN": 0.54, "PBEsol": 0.44, "RPBE": 0.49}, "agreement": "The methods agree on the sign. In r²SCAN, PBEsol and RPBE that flux has a higher activation energy along the interface. They span 0.10 eV, or 19% of the largest."}, "log10_rates": {"about": "The common logarithm of (kT/h) exp(−E/kT), per second, with that migration barrier as E. The prefactor is assumed, and entropies and correlation are left out, so it may be off by a few powers of ten. It's for a defect that is already there.", "at_100_C": {"easiest direction": {"r²SCAN": -35.9, "PBEsol": -34.4, "RPBE": -32.1, "spread": 3.8}, "perfect crystal": {"r²SCAN": -36.7, "PBEsol": -35.6, "RPBE": -31.5, "spread": 5.2}}, "at_400_C": {"easiest direction": {"r²SCAN": -13.9, "PBEsol": -13.1, "RPBE": -11.8, "spread": 2.1}, "perfect crystal": {"r²SCAN": -14.3, "PBEsol": -13.7, "RPBE": -11.5, "spread": 2.8}}}}, "structures": {"of": "Ti in place of Al, with one Al vacancy, at the interface, relaxed in r²SCAN", "cell_A": [[0.0, 8.4671, 0.0], [-14.9678, 0.0, 0.0], [-0.5509, -0.9643, 24.3807]], "interface_at_z_A": 12.19, "symbols": "Ir Ir Ir Ir Ir Ir Ir Ir Ir Ir Si Si Si Si Si Si O O O O O O O O O O O O Al Al Al Al Al Al Al Al Al Al Ir Ir Ir Ir Ir Ir Ir Ir Ir Ir Ir Ir Ir Ir Ir Ir Ir Ir Ir Ir Ir Ir Ir Ir Ir Ir Ir Ir Ir Ir Ir Ir Ir Ir Ir Ir Ir Ir Ir Ir Ir Ir Ir Ir Ir Ir Ir Ir Ir Ir O O O O O O O O O O O O Si Si Si Si Si Si O O O O O O O O O O O O Si Si Si Si Si Si O O O O O O O O O O O O Si Si Si Si Si Si O O O O O O O O O O O O Si Si Si Si Si Si O O O O O O O O O O O O Ir Ir Ir Al Al Al Al Al Al Al Al Al Al Al Al Al Al Al Al Al Al Al Al Al Al Al Al Al Al Al Al Al Al Al Al Al Al Al Al Al Al Al Al Al Al Al Al Al Al Al Al Al Al Al Ti", "lowest_form_A": [[3.05, -0.23, 0.2], [3.31, -4.6, 0.14], [6.31, -0.38, 0.15], [6.32, -4.42, 0.19], [9.28, -0.2, 0.21], [9.23, -4.55, 0.22], [12.12, -0.31, 0.22], [12.22, -4.42, 0.24], [0.27, -0.23, 0.21], [0.08, -4.5, 0.21], [0.24, -2.73, 21.72], [5.24, -2.66, 21.55], [10.26, -2.48, 21.78], [2.75, -6.89, 21.5], [7.68, -6.74, 21.75], [12.79, -6.76, 21.79], [1.25, -2.55, 22.99], [6.49, -2.48, 22.59], [11.62, -2.32, 22.66], [3.7, -6.8, 22.83], [9.06, -6.65, 22.62], [14.03, -6.82, 22.89], [3.99, -3.16, 22.41], [9.15, -2.93, 22.92], [13.97, -3.56, 22.31], [6.5, -6.99, 22.83], [11.67, -7.21, 22.92], [1.38, -7.52, 21.98], [4.18, -7.83, 24.22], [4.09, -3.41, 24.14], [7.1, -7.71, 24.37], [7.38, -3.42, 23.81], [10.08, -7.59, 23.8], [10.66, -2.52, 0.08], [13.04, -7.75, 24.34], [12.87, -3.31, 23.64], [0.79, -7.56, 23.6], [1.73, -2.67, 0.03], [3.22, -6.8, 2.18], [3.21, -2.57, 2.16], [6.19, -6.8, 2.15], [6.18, -2.56, 2.19], [9.19, -6.78, 2.21], [9.18, -2.56, 2.2], [12.18, -6.79, 2.19], [12.2, -2.53, 2.24], [0.2, -6.76, 2.2], [0.23, -2.56, 2.2], [3.21, -4.67, 4.28], [3.21, -0.45, 4.28], [6.19, -4.7, 4.28], [6.18, -0.43, 4.28], [9.18, -4.67, 4.3], [9.18, -0.44, 4.31], [12.18, -4.67, 4.31], [12.2, -0.44, 4.32], [0.23, -4.67, 4.31], [0.21, -0.43, 4.31], [3.2, -2.56, 6.38], [3.22, -6.79, 6.35], [6.19, -2.57, 6.37], [6.17, -6.79, 6.34], [9.19, -2.55, 6.37], [9.18, -6.8, 6.36], [12.19, -2.56, 6.37], [12.19, -6.79, 6.36], [0.2, -2.55, 6.39], [0.22, -6.8, 6.39], [3.21, -0.42, 8.51], [3.22, -4.66, 8.47], [6.16, -0.43, 8.45], [6.2, -4.66, 8.46], [9.17, -0.44, 8.46], [9.22, -4.67, 8.47], [12.17, -0.42, 8.48], [12.17, -4.68, 8.44], [0.22, -0.43, 8.52], [0.19, -4.66, 8.51], [3.2, -6.7, 10.6], [3.43, -2.59, 10.33], [6.2, -6.78, 10.51], [6.1, -2.48, 10.48], [9.18, -6.8, 10.46], [9.2, -2.59, 10.54], [12.12, -6.98, 10.62], [12.15, -2.32, 10.57], [0.23, -6.72, 10.54], [0.18, -2.57, 10.56], [1.91, -4.14, 12.92], [7.42, -4.26, 12.96], [12.71, -4.72, 13.8], [4.63, -8.47, 12.99], [10.11, -8.45, 13.07], [13.98, -8.3, 13.06], [2.84, -1.74, 13.91], [8.07, -1.56, 13.79], [12.87, -1.97, 14.0], [5.47, -5.85, 13.94], [10.46, -6.01, 14.17], [0.28, -5.91, 13.94], [3.84, -0.57, 14.34], [9.12, -8.95, 14.31], [13.61, -0.63, 14.46], [6.56, -4.73, 14.31], [11.45, -4.96, 14.84], [1.32, -4.74, 14.34], [0.51, -3.54, 15.03], [5.81, -3.41, 14.86], [10.68, -3.59, 15.16], [3.03, -7.78, 14.96], [8.29, -7.69, 14.88], [12.77, -7.95, 15.26], [4.96, -1.02, 15.41], [10.04, -1.06, 15.5], [-0.11, -1.04, 15.43], [7.6, -5.23, 15.44], [12.16, -5.53, 16.18], [2.44, -5.3, 15.37], [0.4, -2.4, 16.17], [5.49, -2.4, 16.07], [10.47, -2.42, 16.26], [2.91, -6.67, 16.12], [8.05, -6.65, 16.08], [12.75, -6.98, 16.56], [1.84, -2.16, 16.85], [6.84, -2.14, 16.92], [11.85, -2.16, 17.04], [4.34, -6.45, 16.85], [9.4, -6.44, 16.95], [14.23, -6.77, 17.13], [4.35, -2.99, 17.05], [9.35, -2.85, 17.33], [14.33, -2.9, 17.31], [6.88, -7.19, 17.05], [11.74, -7.55, 17.68], [1.84, -7.14, 17.24], [2.98, -2.72, 17.86], [7.89, -2.72, 18.0], [12.95, -2.66, 18.1], [5.48, -7.01, 17.84], [10.31, -6.98, 18.17], [0.5, -7.0, 18.13], [2.54, -4.12, 18.52], [7.45, -4.17, 18.54], [12.45, -4.0, 18.87], [5.1, -8.45, 18.46], [9.57, -8.22, 18.86], [0.2, -8.33, 19.0], [3.17, -1.63, 19.03], [7.94, -1.74, 19.3], [13.12, -1.51, 19.21], [5.65, -5.98, 19.07], [10.53, -5.78, 19.23], [0.61, -5.75, 19.14], [4.17, -9.01, 19.67], [8.75, -9.0, 19.99], [14.07, -8.96, 20.01], [6.53, -4.8, 19.72], [11.46, -4.68, 19.94], [1.67, -4.69, 19.76], [0.87, -3.48, 20.44], [5.57, -3.69, 20.35], [10.48, -3.6, 20.64], [3.37, -7.78, 20.3], [7.74, -7.99, 20.73], [13.08, -7.83, 20.64], [5.03, -1.22, 20.85], [9.8, -1.1, 21.1], [-0.19, -1.25, 21.23], [7.48, -5.38, 20.9], [12.34, -5.4, 21.1], [2.59, -5.4, 20.87], [13.53, -4.65, 10.87], [1.77, -8.89, 10.79], [10.86, -4.64, 10.91], [4.73, -4.68, 2.14], [4.7, -0.46, 2.08], [7.7, -4.66, 2.18], [7.7, -0.46, 2.17], [10.7, -4.69, 2.2], [10.69, -0.43, 2.22], [13.67, -4.65, 2.23], [13.7, -0.45, 2.15], [1.73, -4.7, 2.1], [1.7, -0.43, 2.22], [4.71, -2.55, 4.26], [4.68, -6.79, 4.23], [7.65, -2.55, 4.28], [7.69, -6.79, 4.25], [10.68, -2.55, 4.26], [10.69, -6.78, 4.27], [13.7, -2.54, 4.28], [13.69, -6.78, 4.26], [1.72, -2.55, 4.28], [1.72, -6.78, 4.25], [4.69, -0.48, 6.42], [4.69, -4.63, 6.45], [7.66, -0.45, 6.42], [7.7, -4.67, 6.42], [10.7, -0.44, 6.42], [10.67, -4.67, 6.41], [13.68, -0.43, 6.45], [13.7, -4.68, 6.43], [1.72, -0.44, 6.45], [1.71, -4.66, 6.43], [4.68, -6.78, 8.52], [7.65, -6.78, 8.44], [7.66, -2.56, 8.52], [10.69, -6.8, 8.49], [10.69, -2.54, 8.49], [13.67, -6.79, 8.54], [13.67, -2.54, 8.52], [1.76, -6.76, 8.49], [1.71, -2.56, 8.52], [4.77, -4.67, 10.59], [4.6, -0.46, 11.08], [10.41, -6.64, 12.58], [7.65, -8.88, 10.58], [7.77, -4.81, 11.12], [10.46, -0.54, 11.3], [12.78, -3.23, 12.8], [13.97, -8.86, 11.28], [1.71, -4.67, 11.08], [2.21, -2.36, 12.43], [4.96, -6.75, 12.59], [7.62, -2.53, 12.46], [13.86, -6.26, 12.82]], "top_of_the_easiest_route_A": [[3.05, -0.23, 0.2], [3.31, -4.6, 0.14], [6.31, -0.38, 0.15], [6.32, -4.42, 0.19], [9.28, -0.2, 0.21], [9.23, -4.55, 0.22], [12.12, -0.31, 0.22], [12.22, -4.42, 0.24], [0.27, -0.23, 0.21], [0.08, -4.5, 0.21], [0.24, -2.73, 21.72], [5.24, -2.66, 21.55], [10.26, -2.48, 21.78], [2.75, -6.89, 21.5], [7.68, -6.74, 21.75], [12.79, -6.76, 21.79], [1.25, -2.55, 22.99], [6.49, -2.48, 22.59], [11.62, -2.32, 22.66], [3.7, -6.8, 22.83], [9.06, -6.65, 22.62], [14.03, -6.82, 22.89], [3.99, -3.16, 22.41], [9.15, -2.93, 22.92], [13.97, -3.56, 22.31], [6.5, -6.99, 22.83], [11.67, -7.21, 22.92], [1.38, -7.52, 21.98], [4.18, -7.83, 24.22], [4.09, -3.41, 24.14], [7.1, -7.71, 24.37], [7.38, -3.42, 23.81], [10.08, -7.59, 23.8], [10.66, -2.52, 0.08], [13.04, -7.75, 24.34], [12.87, -3.31, 23.64], [0.79, -7.56, 23.6], [1.73, -2.67, 0.03], [3.23, -6.78, 2.18], [3.21, -2.55, 2.15], [6.2, -6.79, 2.15], [6.2, -2.54, 2.18], [9.19, -6.76, 2.21], [9.19, -2.54, 2.19], [12.19, -6.77, 2.19], [12.2, -2.51, 2.23], [0.2, -6.74, 2.2], [0.23, -2.55, 2.18], [3.21, -4.64, 4.27], [3.21, -0.43, 4.28], [6.2, -4.66, 4.28], [6.2, -0.4, 4.28], [9.2, -4.64, 4.3], [9.19, -0.41, 4.3], [12.19, -4.63, 4.31], [12.2, -0.4, 4.32], [0.22, -4.64, 4.3], [0.21, -0.4, 4.3], [3.21, -2.52, 6.35], [3.21, -6.75, 6.35], [6.2, -2.52, 6.34], [6.2, -6.76, 6.37], [9.2, -2.49, 6.37], [9.21, -6.77, 6.36], [12.2, -2.52, 6.38], [12.2, -6.74, 6.37], [0.22, -2.5, 6.37], [0.22, -6.76, 6.38], [3.22, -0.39, 8.48], [3.23, -4.62, 8.43], [6.2, -0.37, 8.49], [6.21, -4.64, 8.44], [9.18, -0.38, 8.51], [9.22, -4.62, 8.43], [12.21, -0.35, 8.52], [12.18, -4.63, 8.46], [0.26, -0.38, 8.51], [0.2, -4.6, 8.49], [3.22, -6.68, 10.58], [3.22, -2.57, 10.44], [6.16, -6.72, 10.49], [6.19, -2.45, 10.46], [9.26, -6.61, 10.51], [9.12, -2.52, 10.39], [12.14, -6.74, 10.66], [12.27, -2.23, 10.54], [0.24, -6.68, 10.52], [0.24, -2.5, 10.54], [1.82, -4.14, 12.98], [7.37, -4.37, 12.9], [12.75, -4.92, 13.86], [4.61, -8.51, 12.99], [10.12, -8.82, 13.23], [13.82, -8.18, 13.12], [2.88, -1.78, 14.02], [8.53, -2.06, 13.99], [12.89, -2.02, 13.95], [5.43, -5.88, 13.94], [10.51, -6.24, 14.06], [0.25, -6.02, 13.94], [3.9, -0.61, 14.39], [9.2, -9.17, 14.55], [13.59, -0.67, 14.47], [6.59, -4.79, 14.25], [11.41, -5.17, 14.81], [1.23, -4.84, 14.38], [0.45, -3.63, 15.11], [5.85, -3.53, 14.94], [10.68, -3.73, 15.11], [3.11, -7.82, 15.02], [8.22, -7.98, 15.0], [12.72, -8.15, 15.41], [5.07, -1.08, 15.4], [10.15, -1.14, 15.79], [-0.08, -1.1, 15.37], [7.66, -5.41, 15.32], [12.05, -5.68, 16.19], [2.4, -5.36, 15.38], [0.45, -2.42, 16.18], [5.58, -2.45, 16.09], [10.53, -2.62, 16.32], [2.91, -6.69, 16.15], [8.04, -6.77, 16.08], [12.72, -7.08, 16.63], [1.91, -2.17, 16.8], [6.94, -2.17, 16.92], [11.94, -2.43, 17.03], [4.32, -6.43, 16.9], [9.41, -6.54, 16.91], [14.21, -6.78, 17.14], [4.42, -2.97, 17.11], [9.41, -3.07, 17.39], [14.46, -2.87, 17.41], [6.86, -7.18, 17.1], [11.75, -7.61, 17.8], [1.83, -7.19, 17.25], [3.01, -2.72, 17.85], [7.94, -2.79, 18.02], [13.04, -2.73, 18.16], [5.47, -7.02, 17.87], [10.3, -6.99, 18.18], [0.49, -7.01, 18.13], [2.54, -4.12, 18.52], [7.42, -4.22, 18.55], [12.58, -4.06, 18.96], [5.08, -8.47, 18.46], [9.54, -8.19, 18.92], [0.18, -8.34, 19.0], [3.15, -1.64, 19.04], [8.01, -1.79, 19.3], [13.09, -1.52, 19.22], [5.63, -6.02, 19.13], [10.52, -5.74, 19.19], [0.62, -5.76, 19.14], [4.16, -9.02, 19.67], [8.74, -9.01, 20.02], [14.05, -8.97, 20.01], [6.51, -4.82, 19.73], [11.47, -4.69, 19.95], [1.67, -4.69, 19.75], [0.87, -3.48, 20.45], [5.57, -3.7, 20.36], [10.5, -3.57, 20.62], [3.36, -7.78, 20.31], [7.71, -8.02, 20.76], [13.08, -7.83, 20.64], [5.03, -1.22, 20.85], [9.8, -1.08, 21.13], [-0.2, -1.26, 21.23], [7.48, -5.38, 20.91], [12.29, -5.4, 21.14], [2.59, -5.4, 20.87], [13.56, -4.54, 10.9], [1.68, -8.82, 10.88], [10.9, -4.37, 11.2], [4.73, -4.66, 2.13], [4.71, -0.44, 2.08], [7.71, -4.65, 2.17], [7.71, -0.44, 2.17], [10.7, -4.67, 2.19], [10.69, -0.41, 2.22], [13.67, -4.64, 2.23], [13.7, -0.43, 2.15], [1.73, -4.69, 2.09], [1.69, -0.41, 2.21], [4.71, -2.52, 4.22], [4.7, -6.76, 4.24], [7.69, -2.52, 4.25], [7.7, -6.76, 4.25], [10.69, -2.51, 4.26], [10.7, -6.76, 4.27], [13.7, -2.51, 4.27], [13.69, -6.75, 4.25], [1.71, -2.53, 4.23], [1.72, -6.75, 4.24], [4.7, -0.4, 6.4], [4.71, -4.64, 6.4], [7.7, -0.39, 6.44], [7.72, -4.64, 6.41], [10.73, -0.39, 6.44], [10.68, -4.63, 6.42], [13.68, -0.38, 6.47], [13.7, -4.63, 6.44], [1.72, -0.4, 6.43], [1.7, -4.63, 6.41], [4.67, -6.75, 8.51], [4.74, -2.5, 8.46], [7.72, -6.72, 8.5], [7.65, -2.53, 8.44], [10.72, -6.75, 8.53], [10.74, -2.48, 8.51], [13.68, -6.74, 8.55], [13.69, -2.5, 8.53], [1.73, -6.72, 8.5], [1.69, -2.52, 8.49], [4.7, -4.58, 10.63], [4.54, -0.5, 11.11], [10.46, -7.18, 12.58], [7.8, -4.66, 11.24], [9.59, -2.51, 12.69], [13.86, -6.22, 12.87], [13.84, -8.75, 11.32], [1.67, -4.66, 11.17], [2.15, -2.37, 12.59], [4.9, -6.77, 12.6], [12.73, -3.38, 12.88], [7.83, -8.76, 10.72]]}, "run_times": ["search for forms and paths on the learned potential PET-MAD, 3 runs (227 atoms): 57 to 16,432 s each on 16 vCPUs (AMD EPYC, AMD EPYC 9755).", "r²SCAN relaxations of forms, paths and saddles in the DFT code, 29 runs (227 atoms): 13 to 448 s each on one H100.", "force constants on the learned potential PET-MAD, from which DFT's optimiser starts, 23 runs (227 atoms): 69 to 775 s each on 8 vCPUs (AMD EPYC, AMD EPYC 9755, Intel Xeon).", "search for forms and paths on the learned potential PET-MAD, 23 runs (127 to 227 atoms): 3 to 2,849 s each on 8 vCPUs (AMD EPYC, AMD EPYC 9755, Intel Xeon).", "r²SCAN single point, with a search for lower electronic states, in the DFT code, 20 runs (127 to 228 atoms): 37 to 180 s each on one H100.", "PBEsol stresses of the perfect crystal, for its lattice, in the DFT code (2 atoms): 8 s on 16 vCPUs (AMD EPYC).", "PBEsol single point, with a search for lower electronic states, in the DFT code, 8 runs (127 to 228 atoms): 24 to 40 s each on one H100.", "RPBE stresses of the perfect crystal, for its lattice, in the DFT code (2 atoms): 8 s on 16 vCPUs (AMD EPYC).", "RPBE single point, with a search for lower electronic states, in the DFT code, 8 runs (127 to 228 atoms): 24 to 39 s each on one H100.", "r²SCAN relaxations of forms, paths and saddles in the DFT code, 5 runs (127 atoms): 288 to 1,430 s each on 8 vCPUs (AMD EPYC 9755, Intel Xeon 6975P-C, Intel Xeon Platinum 8488C).", "r²SCAN single point, with a search for lower electronic states, in the DFT code (128 atoms): 322 s on 16 vCPUs (AMD EPYC).", "PBEsol single point, with a search for lower electronic states, in the DFT code (128 atoms): 115 s on 16 vCPUs (AMD EPYC).", "RPBE single point, with a search for lower electronic states, in the DFT code (128 atoms): 113 s on 16 vCPUs (AMD EPYC)."]}